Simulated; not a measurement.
{"formula": "La4Co3RuO12", "space_group": "P-1", "property": "Mössbauer parameters", "of": {"nucleus": "99Ru"}, "method": {"name": "r²SCAN", "program": "dft", "known_error": "In our tests its isomer shifts missed 11 measured ones by 0.06 mm/s on average, of a range of 1.9."}, "notes": ["The parameters are for atoms at rest. Velocities are for the γ ray of 89.4 keV. They are calculated without the U, on the structure and in the magnetic order that r²SCAN+U gave. The coupling is eQVzz, for the excited level's tabulated quadrupole moment Q of +231 mb (Stone, IAEA, INDC(NDS)-0833, 2021).", "The hyperfine field rests on the calculated magnetic order, leaves out its orbital and dipolar parts, which can be as large, and isn't given as a value. In our tests on two oxides, with parallel spins, it was 0.9 and 2.9 times the measured one.", "The isomer shift is against Ru metal, from the density at the nucleus by a straight line that is fitted to the measured shifts of 11 sites. Four of those are complex ions, which we calculated in salts of our own choice. We haven't compared this nucleus's calculated couplings with measured ones.", "The gradients are those of the magnetic state, whose order, uneven filling of the orbitals or slight distortion can give a site a gradient or an asymmetry that the structure's symmetry forbids.", "The gradient at Ru depends on how its open d shell is filled, which spin–orbit coupling, left out here, can change. In our tests on four salts of Fe with nearly degenerate d orbitals, the splittings were mostly 1.6 to 3 times too large.", "The remaining notes are on the crystal's structure and ground state.", "r²SCAN+U can choose the wrong magnetic order, or give one to a crystal that really has none."], "caution": "The crystal's structure or ground state is in some doubt; see the notes after the results.", "values": {"sites": {"Ru": {"isomer_shift_mm_per_s": -0.02, "quadrupole_coupling_mm_per_s": 0.06, "Vzz_1e21_V_per_m2": 0.77, "asymmetry": 0.36, "Vzz_axis": "at 14° to its shortest bond (to O)", "contact_hyperfine_field_T": null}}}, "structure": {"cell": {"a": 5.535, "b": 5.58, "c": 7.86, "alpha": 89.83, "beta": 89.7, "gamma": 90.24}, "sites": [["La", "2i", 0.0099, 0.4554, 0.7628], ["La", "2i", 0.4953, 0.9643, 0.7624], ["Co", "1a", 0, 0, 0], ["Co", "1b", 0, 0, 0.5], ["Co", "1e", 0.5, 0.5, 0], ["Ru", "1h", 0.5, 0.5, 0.5], ["O", "2i", 0.077, 0.9836, 0.2435], ["O", "2i", 0.2206, 0.7041, 0.542], ["O", "2i", 0.2067, 0.7206, 0.9617], ["O", "2i", 0.2784, 0.208, 0.9622], ["O", "2i", 0.2983, 0.2189, 0.5443], ["O", "2i", 0.4242, 0.4867, 0.2584]], "relaxed_in": "r²SCAN+U (U = 2.3 eV on Co)", "starting_structure": "a guess, made by putting other elements into another crystal's structure, and relaxing or resizing it with learned potentials"}, "ground_state": {"method": "r²SCAN+U", "program": "dft", "energy_above_hull_meV_per_atom": 0, "magnetic_order": "ferromagnetic", "kind_of_order_is_decided_in_this_method": false}, "notes_on_the_results": {"notes": ["At Ru the calculation gives a contact hyperfine field of −36.9 T, counted as positive along the crystal's net spin moment.", "By Löwdin's projections, Ru's d orbitals hold 6.05 electrons, and dxy + dx²−y² − (dxz + dyz)/2 − dz² is 0.00, with z along the axis of Vzz. These counts move charge from anions to cations, so they compare only between sites with like neighbours, and to about 0.03 electron. A positive imbalance makes Vzz more positive, but uneven p orbitals, which aren't counted, often outweigh it.", "The remaining notes are on the crystal's structure and ground state.", "The magnetic order is undecided, since the lowest states are too close to rank with confidence.", "The gap depends on the order: in r²SCAN+U and on the same k-points, another state, with opposed spins and no net moment, has a gap that is 0.14 eV wider.", "The electrons with a U may settle in several states, and this is the lowest that a search found in this cell.", "The crystal has moments on Ru, which has no U, and in our tests on such compounds the gap in r²SCAN+U was typically a third of HSE06's.", "The ground state leaves out spin–orbit coupling, which is strong on Ru, and can change or remove the moments, and with them the order and any gap."]}, "run_times": {"this_property": ["r²SCAN single point, 3 runs (20 atoms, spin-polarised): from 2.7 min (36 k-points) to 8.0 min (150 k-points) on 16 vCPUs (AMD EPYC), summing to 18 min.", "r²SCAN single point with electric field gradients (20 atoms, 150 k-points, spin-polarised): 8.0 min on 16 vCPUs (AMD EPYC).", "Together these used 6.9 vCPU-hours."]}}